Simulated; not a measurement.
{"formula": "AgZnGaTe3", "space_group": "Cm", "property": "lattice thermal conductivity", "of": {"temperature_K": 300}, "method": {"name": "the phonons' Boltzmann equation with three-phonon, four-phonon and isotope scattering, and wave-like tunnelling between branches, on forces from r²SCAN+rVV10", "program": "The DFT code, phono3py 4.13 and FourPhonon 1.3, with our own scripts for the force constants", "known_error": "In our test of r²SCAN near 300 K on 44 crystals that are bonded in three dimensions, it lay typically 13% above single crystals' measured values and 50% above polycrystals', and one in ten was off by a factor of 2."}, "notes": ["The crystal is taken as perfectly ordered, and any mixing of its elements on one kind of site, as in a solid solution, would usually lower the conductivity, and greatly if their masses differ widely.", "The conductivity is a mean over directions, for the perfect lattice as it is at 0 K, whether or not that survives to this temperature.", "The force constants were fitted to the forces in 244 randomly displaced supercells, with Born charges found by perturbation theory with r²SCAN.", "The strongest bonds set the cubic forces' share, which says little of a loosely held atom.", "The carriers' medians are weighted by the heat that each mode carries, and that of the free path needn't be the product of the other two. These medians follow whichever modes still carry the heat, so more scattering can raise them.", "Branches are counted from the lowest at each wavevector.", "The phonons' mesh has 2,210 wavevectors, and a listed mode's share of the heat is that of all its equivalent wavevectors together. The modes nearest Γ also stand for the longer waves that the mesh misses, so their shares, and those of the lowest frequencies, depend on the mesh. The four-phonon rates are sampled at random, so the lifetime and share of a mode that is scattered mostly that way can be far off.", "Tunnelling between branches is in the conductivity, and is left out of the shares of the heat and of the medians.", "The grains' walls are taken to scatter every phonon. The values by axis within one grain have the bulk crystal's tunnelling.", "An element's sites are numbered in the order in which the structure lists them.", "Wavevectors q are in the reciprocal axes of the conventional cell.", "The values leave out spin–orbit coupling.", "The remaining notes are on the crystal's structure and ground state.", "r²SCAN+rVV10 puts Cu's and Ag's filled d levels too high, so such a compound's gap is typically 0.6 to 1.1 eV too narrow, and can close.", "With spin–orbit coupling a gap in r²SCAN+rVV10 is usually too narrow, so it needn't be nearer the real one than the gap without."], "values": {"conductivity_W_per_m_K": 2.9, "conductivity_by_axis_W_per_m_K": {"a": 2.6, "b": 3.4, "c": 2.5}, "principal_conductivities_W_per_m_K": [2.4, 2.7, 3.4], "isotopically_pure_conductivity_W_per_m_K": 2.9, "conductivity_in_100_nm_grains_W_per_m_K": 1.6, "conductivity_by_axis_within_one_100_nm_grain_W_per_m_K": {"a": 1.3, "b": 2.3, "c": 1.3}, "frequency_below_which_heat_is_carried_in_100_nm_grains_cm-1": {"50%": 41, "90%": 92}, "percent_of_heat_by_the_lowest_three_branches_in_100_nm_grains": 48, "lattice_thermal_diffusivity_mm2_per_s": 2.1, "isochoric_heat_capacity_MJ_per_m3_K": 1.36, "heat_carriers": {"median_free_path_nm": 72, "median_speed_km_per_s": 1.7, "median_lifetime_ps": 32, "percent_of_heat_capacity_that_carries_half_the_heat": 0.63}, "frequency_below_which_heat_is_carried_cm-1": {"50%": 25, "90%": 73}, "percent_of_heat_by_frequency_cm-1": {"0 to 10": 14, "10 to 20": 28, "20 to 30": 15, "30 to 40": 12, "40 to 50": 9, "50 to 60": 7, "60 to 70": 5, "70 to 80": 2, "80 to 90": 2, "90 to 100": 2, "over 100": 4}, "percent_of_heat_by_branch": {"1": 23, "2": 27, "3": 16, "4": 12, "5": 4, "6": 5, "7 to 18": 12}, "modes_that_carry_the_most_heat": [{"branch": 3, "at": "q = (1/5, 0, 0)", "equivalent_wavevectors": 2, "frequency_cm-1": 19, "speed_km_per_s": 3.7, "lifetime_ps": 140, "percent_of_heat": 2.6}, {"branch": 3, "at": "q = (0, 0, 1/13)", "equivalent_wavevectors": 2, "frequency_cm-1": 17, "speed_km_per_s": 3.7, "lifetime_ps": 140, "percent_of_heat": 2.6}, {"branch": 1, "at": "q = (0, 0, 1/13)", "equivalent_wavevectors": 2, "frequency_cm-1": 8, "speed_km_per_s": 1.9, "lifetime_ps": 480, "percent_of_heat": 2.2}, {"branch": 2, "at": "q = (0, 1/17, 0)", "equivalent_wavevectors": 2, "frequency_cm-1": 9, "speed_km_per_s": 2.1, "lifetime_ps": 350, "percent_of_heat": 2.1}, {"branch": 2, "at": "q = (1/5, 0, 0)", "equivalent_wavevectors": 2, "frequency_cm-1": 11, "speed_km_per_s": 2.1, "lifetime_ps": 320, "percent_of_heat": 2.0}, {"branch": 1, "at": "q = (1/5, 0, −1/13)", "equivalent_wavevectors": 2, "frequency_cm-1": 9, "speed_km_per_s": 1.8, "lifetime_ps": 440, "percent_of_heat": 2.0}, {"branch": 2, "at": "q = (0, 1/17, 1/13)", "equivalent_wavevectors": 4, "frequency_cm-1": 13, "speed_km_per_s": 2.1, "lifetime_ps": 160, "percent_of_heat": 1.8}, {"branch": 3, "at": "q = (1/5, 0, −1/13)", "equivalent_wavevectors": 2, "frequency_cm-1": 19, "speed_km_per_s": 3.7, "lifetime_ps": 89, "percent_of_heat": 1.8}], "heat_capacity_weighted_anharmonic_linewidth_percent_of_frequency": 2.2, "cubic_forces_at_classical_thermal_displacements_percent_of_harmonic": 22, "four_phonon_percent_of_heat_carrying_phonons_scattering": 26, "tunnelling_percent_of_conductivity": 2}, "structure": {"cell": {"a": 14.475, "b": 4.325, "c": 6.264, "beta": 115.54}, "sites": [["Ag", "2a", 0, 0, 0], ["Zn", "2a", 0.3327, 0, 0.3272], ["Ga", "2a", 0.6645, 0, 0.6748], ["Te", "2a", 0.1719, 0, 0.4286], ["Te", "2a", 0.4971, 0, 0.7254], ["Te", "2a", 0.8269, 0, 0.0819]], "relaxed_in": "r²SCAN+rVV10", "starting_structure": "a calculated one, made by putting other elements into a structure from the Materials Project or the Crystallography Open Database and relaxing it with the learned potential PET-OMat"}, "ground_state": {"method": "r²SCAN+rVV10", "program": "dft", "energy_above_hull_meV_per_atom": 17, "magnetic_order": "none"}, "notes_on_the_results": {"notes": ["The direction of the lowest principal value lies 17° from c.", "The conductivity would be 42% higher without four-phonon scattering, and 2% lower in the relaxation-time approximation.", "Our own correction for the longest sound waves, which phono3py's mesh samples poorly, gives 13% of the conductivity.", "Tunnelling isn't calculated again for the mean values without four-phonon scattering, with one isotope of each element and in grains, but is held at 0.06 W/(m K).", "By the fitted force constants, the lowest optical mode at Γ is 29 cm⁻¹, moving the atoms mostly along b, with 48% of its kinetic energy on Te (24% on Te2 and 16% on Te3) and 38% on Ag; and the lowest mode of the waves that double the cell, at the zone-boundary point q = (1, 0, 0), is 23 cm⁻¹, moving the atoms mostly along b, with 52% of its kinetic energy on Ag and 46% on Te (42% on Te2). Under 40 cm⁻¹ the fit can be off by tens of cm⁻¹, and can hide a weak instability.", "A separate calculation of its harmonic spectrum, by frozen waves, found no imaginary mode at its own wavevectors."]}, "run_times": {"this_property": ["Drawing of randomly displaced supercells: 1 s on 4 vCPUs (AMD EPYC).", "r²SCAN+rVV10 single point, 99 runs: from 8 s (18 atoms, 12 k-points) to 89 s (30 atoms, 24 k-points) on 4 vCPUs, summing to 38 min.", "r²SCAN+rVV10 single point, 149 runs: from 6 s (24 atoms, 12 k-points) to 39 s (24 atoms, 16 k-points) on 16 vCPUs, summing to 30 min.", "r²SCAN DFPT permittivity and Born charges with their ground state (6 atoms, 192 k-points, further k-points of its own for the field's response): 87 s on 16 vCPUs (Intel Xeon).", "phono3py and FourPhonon, phonon Boltzmann transport with three-phonon scattering and randomly sampled four-phonon processes, after a fit of force constants to given forces (6 atoms, 2,210 three-phonon q-points): 6.3 min on 16 vCPUs (Intel Xeon).", "Together these used 13 vCPU-hours."]}}